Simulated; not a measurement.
{"formula": "Mn3O4", "space_group": "I4_1/amd", "property": "how the gap and the moments change with volume and pressure", "method": {"name": "a calculation under pressure, starting from the crystal as relaxed in rev-vdW-DF2", "program": "VASP 6.6.1", "run_in": "rev-vdW-DF2", "as_run": ["VASP calculated the response to pressure, in rev-vdW-DF2."], "in_general": "The crystal is held at 2% less and more volume, or 1% if its gap is narrow, with its shape and atoms relaxed, in the ground state's own method and magnetic order. The gap is that method's own, and not a hybrid's. No slope counts where the two sides differ widely, as when another band edge or spin state takes over. Our DFT code or VASP gives each cell's forces, stress, moments and levels. Our DFT code relaxes the atoms, and our own scripts do so for VASP, whose stress they correct for its cutoff. They also choose the cells and take differences."}, "structure": {"origin_choice": 2, "cell": {"a": 5.735, "c": 9.38}, "sites": [["Mn", "4a", 0, 0.75, 0.125], ["Mn", "8d", 0, 0, 0.5], ["O", "16h", 0, 0.025, 0.2559]], "relaxed_in": "rev-vdW-DF2", "starting_structure": "a measured one from the Crystallography Open Database"}, "values": {"gap's_slope_with_the_logarithm_of_the_volume_in_eV": 3.07, "gap's_slope_with_pressure_in_meV_per_GPa": -24.5, "least_direct_gap's_slope_with_the_logarithm_of_the_volume_in_eV": 3.1, "growth_of_the_moments_for_1%_more_volume_in_%": 0.34, "bulk_modulus_under_hydrostatic_pressure_in_GPa": 125}, "notes_on_the_results": {"notes": ["VASP calculated the response to pressure, in rev-vdW-DF2.", "Under pressure: with 2% less and more volume (steps of 0.02 in ln V), and the shape and atoms relaxed, in the same magnetic order, the pressure changes by +2.64 and −2.37 GPa, which is a bulk modulus of 125 GPa. Each 1% of volume changes a by 0.21% and c by 0.59%.", "The rev-vdW-DF2 gap changes by −62 meV when squeezed and by +61 meV when stretched, so dE/d ln V is 3.07 eV and dE/dP is −24.5 meV per GPa.", "The least direct gap changes by −63 meV when squeezed and by +62 meV when stretched, so its dE/d ln V is 3.10 eV and its dE/dP is −24.8 meV per GPa.", "The integral of the spin density's size, which is 1.71 μB per atom, changes by −0.71% when squeezed and by +0.64% when stretched, so d ln m/d ln V is 0.34."]}, "run_times": {"this_calculation": ["The learned potential PET-OMat, finite-difference Hessian to precondition DFT's relaxation, 8 runs (14 atoms): 9 to 15 s each on 4 vCPUs (Intel Xeon), summing to 91 s.", "VASP, rev-vdW-DF2 relaxation in a fixed cell, 8 runs (14 atoms, 245 k-points, spin-polarised): from 8.8 min (2 steps) to 16 min (4 steps) on 16 vCPUs, summing to 94 min.", "VASP, rev-vdW-DF2 single point with band energies, 3 runs (14 atoms, 245 k-points, bands at 78 k-points, spin-polarised): 9.6 to 10 min each on 16 vCPUs (AMD EPYC), summing to 29 min.", "Together these used 33 vCPU-hours."]}}